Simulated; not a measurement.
{"formula": "Y6Ni2Pd", "space_group": "Immm", "property": "Bader charges", "method": {"name": "r²SCAN, with Bader's analysis of the density", "program": "our DFT code", "known_error": "In our tests on over 100 crystals, our DFT code's and VASP's mean charges of an element differed by 0.01 e in the median, and by about 0.3 e at most, in perchlorates, where our DFT code's match a calculation with all the electrons."}, "notes": ["Sites are numbered by element in the order of the structure's list, and are given only where an element's atoms differ by 0.05 e or more.", "A Bader charge is not an oxidation state: in a salt it's usually smaller, and in an alloy it also counts how the atoms share the space.", "Our own script averages the atoms' charges, and gives any maximum of the density on a bond between two like atoms of a non-metal or metalloid to those atoms.", "Electrons between the atoms, as in an electride, count as an atom's unless the density has a maximum there."], "structure": {"cell": {"a": 9.486, "b": 9.579, "c": 9.599}, "sites": [["Y", "8l", 0, 0.3129, 0.2478], ["Y", "8m", 0.1885, 0, 0.1718], ["Y", "8n", 0.2714, 0.3231, 0], ["Ni", "4g", 0, 0.159, 0], ["Ni", "4i", 0, 0, 0.3832], ["Pd", "2b", 0, 0.5, 0.5], ["Pd", "2d", 0.5, 0, 0.5]], "relaxed_in": "r²SCAN", "starting_structure": "a calculated one from the Alexandria database"}, "values": {"mean_charges_e": {"Y": 1.09, "Ni": -1.94, "Pd": -2.65}, "charges_of_unlike_sites_e": {"Y1": 0.85, "Y2": 1.22, "Y3": 1.19, "Pd1": -2.72, "Pd2": -2.59}, "mean_basin_volumes_Å3": {"Y": 21.2, "Ni": 26.2, "Pd": 38.8}}, "ground_state": {"method": "r²SCAN", "program": "our DFT code", "energy_above_hull_meV_per_atom": 24, "magnetic_order": "none"}, "run_times": {"this_property": ["Our DFT code, r²SCAN single point with Bader charges (18 atoms, 6×6×6 k-mesh): 34 s on 16 vCPUs (AMD EPYC)."]}}